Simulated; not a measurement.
{"formula": "Sc4MgRh3", "space_group": "P4/mmm", "property": "Bader charges", "method": {"name": "r²SCAN, with Bader's analysis of the density", "program": "our DFT code", "known_error": "In our tests on over 100 crystals, our DFT code's and VASP's mean charges of an element differed by 0.01 e in the median, and by about 0.3 e at most, in perchlorates, where our DFT code's match a calculation with all the electrons."}, "notes": ["Sites are numbered by element in the order of the structure's list, and are given only where an element's atoms differ by 0.05 e or more.", "A Bader charge is not an oxidation state: in a salt it's usually smaller, and in an alloy it also counts how the atoms share the space.", "Our own script averages the atoms' charges, and gives any maximum of the density on a bond between two like atoms of a non-metal or metalloid to those atoms.", "Electrons between the atoms, as in an electride, count as an atom's unless the density has a maximum there."], "structure": {"cell": {"a": 4.602, "c": 6.686}, "sites": [["Sc", "4i", 0, 0.5, 0.2632], ["Mg", "1a", 0, 0, 0], ["Rh", "1b", 0, 0, 0.5], ["Rh", "1c", 0.5, 0.5, 0], ["Rh", "1d", 0.5, 0.5, 0.5]], "relaxed_in": "r²SCAN", "starting_structure": "a calculated one from the Alexandria database"}, "values": {"mean_charges_e": {"Sc": 1.47, "Mg": 1.27, "Rh": -2.39}, "charges_of_unlike_sites_e": {"Rh1": -2.49, "Rh2": -3.09, "Rh3": -1.59}, "mean_basin_volumes_Å3": {"Sc": 11.3, "Mg": 7.5, "Rh": 29.7}}, "ground_state": {"method": "r²SCAN", "program": "our DFT code", "energy_above_hull_meV_per_atom": 64, "magnetic_order": "none"}, "run_times": {"this_property": ["Our DFT code, r²SCAN single point with Bader charges (8 atoms, 640 k-points): 23 s on 4 vCPUs (AMD EPYC)."]}}